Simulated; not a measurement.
{"series": "A metal's adatom takes a ligand from the terrace and desorbs (the metal and its face: Ta on Ta(110); the element that it takes: F; its other ligands, which are O atoms: 1; the atoms of that element on the cell's terrace: 1)", "what_changes": "the atoms of that element that it already has", "about": "These values are gathered from the members' own records, and the series may have further members that aren't given here. A pair of members is compared in the methods that have both. The methods disagree on it if two put it in opposite orders, each by more than any stated margin, and it's otherwise too close to tell if one is within that margin. Signs are counted likewise. A percentage is null where the mean size is within the margin. Agreement between methods doesn't show that they're right.", "quantities": [{"quantity": "the barrier to the ligand's uptake, from the lowest earlier minimum, in eV", "methods_and_checks": ["Plane-wave PAW DFT on slabs in the DFT code, with no zero-point terms. A learned potential proposed the structures, r²SCAN+rVV10 converged them, and any other method is a single point on those. This sort of step hasn't been checked against measurements. In a related check of 14 measured bonds of H, O, Cl and I atoms to metals, r²SCAN+rVV10 overbound by a mean 12% (28% in the four with a halogen), where RPBE erred by 5%. RPBE has no dispersion term, so can put a state that dispersion binds, as it does a large adsorbed molecule, far too high. The methods' agreement is therefore also counted without it. Each member's path starts from just one arrangement. So a difference of several tenths of an eV, or as much as a barrier itself, may only reflect the side from which the ligand comes, or a missed path."], "members": [{"member": "0", "note": "Its own record lists a doubt. It counts from a form of the surface 0.19 eV below the prepared one. The barrier counts from before a move of 4.1 Å to the path's start, whose own saddle wasn't located. ", "r²SCAN+rVV10": 0.52, "rev-vdW-DF2": 0.46, "RPBE": 0.5}, {"member": "1", "note": "Its own record lists a doubt. The barrier counts from before a move of 1.9 Å to the path's start, whose own saddle wasn't located. Its path ends 0.34 eV above the lowest adsorbed product found. ", "r²SCAN+rVV10": 0.68, "rev-vdW-DF2": 0.67, "RPBE": 0.73}, {"member": "2", "note": "Its own record lists a doubt. One of its adsorbed product's ligands still sits in a hollow of the terrace. The barrier counts from before a move of 5.0 Å to the path's start, whose own saddle wasn't located. Its path ends 0.28 eV above the lowest adsorbed product found. ", "r²SCAN+rVV10": 0.77, "rev-vdW-DF2": 0.73, "RPBE": 0.81}], "agreement": {"margin": 0.03, "all methods but RPBE": {"on_each_member's_sign": {"agree": 3, "disagree": 0}, "on_each_pair's_order": {"agree": 3, "disagree": 0}}, "all methods": {"on_each_member's_sign": {"agree": 3, "disagree": 0}, "on_each_pair's_order": {"agree": 3, "disagree": 0}}, "rev-vdW-DF2 against r²SCAN+rVV10": {"on_each_member's_sign": {"agree": 3, "disagree": 0}, "on_each_pair's_order": {"agree": 3, "disagree": 0}, "mean_difference": -0.0367, "mean_absolute_difference_as_percent_of_the_mean_size": 5.6, "mean_absolute_difference_in_changes_between_members_as_percent_of_their_mean_size": 20.0}, "RPBE against r²SCAN+rVV10": {"on_each_member's_sign": {"agree": 3, "disagree": 0}, "on_each_pair's_order": {"agree": 3, "disagree": 0}, "mean_difference": 0.0233, "mean_absolute_difference_as_percent_of_the_mean_size": 5.6, "mean_absolute_difference_in_changes_between_members_as_percent_of_their_mean_size": 28.0}}}, {"quantity": "the reaction energy of the ligand's uptake, to the lowest adsorbed product found, in eV", "methods_and_checks": ["Plane-wave PAW DFT on slabs in the DFT code, with no zero-point terms. A learned potential proposed the structures, r²SCAN+rVV10 converged them, and any other method is a single point on those. This sort of step hasn't been checked against measurements. In a related check of 14 measured bonds of H, O, Cl and I atoms to metals, r²SCAN+rVV10 overbound by a mean 12% (28% in the four with a halogen), where RPBE erred by 5%. RPBE has no dispersion term, so can put a state that dispersion binds, as it does a large adsorbed molecule, far too high. The methods' agreement is therefore also counted without it."], "members": [{"member": "0", "note": "Its own record lists a doubt. It counts from a form of the surface 0.19 eV below the prepared one.", "r²SCAN+rVV10": -0.3, "rev-vdW-DF2": -0.42, "RPBE": -0.64}, {"member": "1", "note": "Its own record lists a doubt.", "r²SCAN+rVV10": 0.32, "rev-vdW-DF2": 0.2, "RPBE": 0.1}, {"member": "2", "note": "Its own record lists a doubt. One of its adsorbed product's ligands still sits in a hollow of the terrace.", "r²SCAN+rVV10": 0.28, "rev-vdW-DF2": 0.15, "RPBE": 0.2}], "agreement": {"margin": 0.03, "all methods but RPBE": {"on_each_member's_sign": {"agree": 3, "disagree": 0}, "on_each_pair's_order": {"agree": 3, "disagree": 0}}, "all methods": {"on_each_member's_sign": {"agree": 3, "disagree": 0}, "on_each_pair's_order": {"agree": 2, "disagree": 1}}, "rev-vdW-DF2 against r²SCAN+rVV10": {"on_each_member's_sign": {"agree": 3, "disagree": 0}, "on_each_pair's_order": {"agree": 3, "disagree": 0}, "mean_difference": -0.123, "mean_absolute_difference_as_percent_of_the_mean_size": 41.1, "mean_absolute_difference_in_changes_between_members_as_percent_of_their_mean_size": 1.6}, "RPBE against r²SCAN+rVV10": {"on_each_member's_sign": {"agree": 3, "disagree": 0}, "on_each_pair's_order": {"agree": 2, "disagree": 1}, "mean_difference": -0.213, "mean_absolute_difference_as_percent_of_the_mean_size": 71.1, "mean_absolute_difference_in_changes_between_members_as_percent_of_their_mean_size": 41.9}}}, {"quantity": "the desorption energy of the lowest adsorbed product found, in eV", "methods_and_checks": ["Plane-wave PAW DFT on slabs in the DFT code, with no zero-point terms. A learned potential proposed the structures, r²SCAN+rVV10 converged them, and any other method is a single point on those. This sort of step hasn't been checked against measurements. In a related check of 14 measured bonds of H, O, Cl and I atoms to metals, r²SCAN+rVV10 overbound by a mean 12% (28% in the four with a halogen), where RPBE erred by 5%. RPBE has no dispersion term, so can put a state that dispersion binds, as it does a large adsorbed molecule, far too high. The methods' agreement is therefore also counted without it."], "members": [{"member": "0", "note": "Its own record lists a doubt.", "r²SCAN+rVV10": 6.16, "rev-vdW-DF2": 5.59, "RPBE": 4.7}, {"member": "1", "note": "Its own record lists a doubt.", "r²SCAN+rVV10": 4.86, "rev-vdW-DF2": 4.31, "RPBE": 3.24}, {"member": "2", "note": "Its own record lists a doubt. One of its adsorbed product's ligands still sits in a hollow of the terrace.", "r²SCAN+rVV10": 3.86, "rev-vdW-DF2": 3.21, "RPBE": 1.93}], "agreement": {"margin": 0.03, "all methods but RPBE": {"on_each_member's_sign": {"agree": 3, "disagree": 0}, "on_each_pair's_order": {"agree": 3, "disagree": 0}}, "all methods": {"on_each_member's_sign": {"agree": 3, "disagree": 0}, "on_each_pair's_order": {"agree": 3, "disagree": 0}}, "rev-vdW-DF2 against r²SCAN+rVV10": {"on_each_member's_sign": {"agree": 3, "disagree": 0}, "on_each_pair's_order": {"agree": 3, "disagree": 0}, "mean_difference": -0.59, "mean_absolute_difference_as_percent_of_the_mean_size": 11.9, "mean_absolute_difference_in_changes_between_members_as_percent_of_their_mean_size": 4.3}, "RPBE against r²SCAN+rVV10": {"on_each_member's_sign": {"agree": 3, "disagree": 0}, "on_each_pair's_order": {"agree": 3, "disagree": 0}, "mean_difference": -1.67, "mean_absolute_difference_as_percent_of_the_mean_size": 33.7, "mean_absolute_difference_in_changes_between_members_as_percent_of_their_mean_size": 20.4}}}, {"quantity": "the reaction energy, to the product in the gas, in eV", "methods_and_checks": ["Plane-wave PAW DFT on slabs in the DFT code, with no zero-point terms. A learned potential proposed the structures, r²SCAN+rVV10 converged them, and any other method is a single point on those. This sort of step hasn't been checked against measurements. In a related check of 14 measured bonds of H, O, Cl and I atoms to metals, r²SCAN+rVV10 overbound by a mean 12% (28% in the four with a halogen), where RPBE erred by 5%. RPBE has no dispersion term, so can put a state that dispersion binds, as it does a large adsorbed molecule, far too high. The methods' agreement is therefore also counted without it."], "members": [{"member": "0", "note": "Its own record lists a doubt. It counts from a form of the surface 0.19 eV below the prepared one.", "r²SCAN+rVV10": 5.86, "rev-vdW-DF2": 5.17, "RPBE": 4.06}, {"member": "1", "note": "Its own record lists a doubt.", "r²SCAN+rVV10": 5.18, "rev-vdW-DF2": 4.51, "RPBE": 3.34}, {"member": "2", "note": "Its own record lists a doubt. One of its adsorbed product's ligands still sits in a hollow of the terrace.", "r²SCAN+rVV10": 4.15, "rev-vdW-DF2": 3.36, "RPBE": 2.13}], "agreement": {"margin": 0.03, "all methods but RPBE": {"on_each_member's_sign": {"agree": 3, "disagree": 0}, "on_each_pair's_order": {"agree": 3, "disagree": 0}}, "all methods": {"on_each_member's_sign": {"agree": 3, "disagree": 0}, "on_each_pair's_order": {"agree": 3, "disagree": 0}}, "rev-vdW-DF2 against r²SCAN+rVV10": {"on_each_member's_sign": {"agree": 3, "disagree": 0}, "on_each_pair's_order": {"agree": 3, "disagree": 0}, "mean_difference": -0.717, "mean_absolute_difference_as_percent_of_the_mean_size": 14.2, "mean_absolute_difference_in_changes_between_members_as_percent_of_their_mean_size": 7.0}, "RPBE against r²SCAN+rVV10": {"on_each_member's_sign": {"agree": 3, "disagree": 0}, "on_each_pair's_order": {"agree": 3, "disagree": 0}, "mean_difference": -1.89, "mean_absolute_difference_as_percent_of_the_mean_size": 37.3, "mean_absolute_difference_in_changes_between_members_as_percent_of_their_mean_size": 12.9}}}]}